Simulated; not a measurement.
{"formula": "NaMgAs", "space_group": "P4/nmm", "property": "phonon spectrum", "method": {"name": "harmonic phonons by finite displacements in r²SCAN", "program": "The DFT code for the forces and phonopy 4.13 for the interpolation, with our own scripts for the force constants and sums", "known_error": "In our tests of r²SCAN on insulators without moments, the highest optical frequency at Γ, without any longitudinal shift, was typically 1.3% from the measured one (91 crystals) and the entropy at 298 K 1.2% (62), with nine in ten within about 6 and 4%, but one soft polar mode was 30% too low."}, "notes": ["The force constants are from frozen waves at 8 distinct wavevectors, on a superlattice that is at least 12 Å across.", "The LO–TO splitting is from Born charges and ε∞ found by perturbation theory with r²SCAN.", "The optical frequencies at Γ are without the shift of the longitudinal modes.", "The sums over the modes are given whether or not the crystal survives to each temperature, and leave out anharmonicity and thermal expansion.", "An instability between the calculated wavevectors could be missed, as could a weak one to a uniform strain.", "The Debye temperature is that of a Debye spectrum with the same mean frequency, and can lie far from the usual one, which rests on the sound waves.", "The dispersion's lines are in the reciprocal axes of the conventional cell, and run from Γ up to the wave that doubles the primitive cell. A point with * is interpolated, which is least sure for the lowest branches, and can make a real mode imaginary. At ζ = 0 the longitudinal modes have their shift for that direction.", "The remaining notes are on the crystal's structure and ground state.", "The gap in r²SCAN is typically 20 to 30% too narrow, by our tests."], "values": {"has_imaginary_modes": false, "highest_frequency_cm-1": 351, "optical_frequencies_at_gamma_cm-1": [81, 81, 113, 113, 129, 129, 161, 168, 182, 213, 235, 235, 301, 301, 316], "highest_longitudinal_frequency_at_gamma_cm-1": 320, "frequencies_at_zone_boundary_cm-1": {"Z": [40, 40, 72, 72, 91, 114, 114, 128, 128, 132, 172, 213, 217, 236, 236, 301, 301, 323], "M": [55, 55, 115, 115, 133, 133, 135, 135, 161, 161, 169, 169, 198, 198, 231, 231, 351, 351], "A": [74, 74, 94, 94, 116, 116, 142, 142, 160, 160, 184, 184, 198, 198, 232, 232, 347, 347], "R": [87, 87, 89, 89, 101, 101, 105, 105, 154, 154, 188, 188, 241, 241, 271, 271, 307, 307], "X": [88, 88, 100, 100, 105, 105, 107, 107, 157, 157, 174, 174, 242, 242, 271, 271, 299, 299]}, "dispersion_cm-1": {"(ζ, 0, 0)": {"ζ = 0": [0, 0, 0, 81, 111, 113, 113, 129, 129, 161, 168, 182, 213, 235, 282, 301, 301, 316], "ζ = 1/8*": [21, 27, 45, 82, 110, 112, 114, 128, 135, 160, 169, 182, 213, 238, 283, 293, 299, 315], "ζ = 1/4*": [48, 50, 82, 88, 108, 109, 113, 124, 149, 156, 169, 182, 218, 247, 275, 286, 292, 312], "ζ = 3/8*": [70, 77, 97, 99, 102, 109, 110, 116, 154, 157, 171, 178, 228, 257, 258, 283, 292, 306], "ζ = 1/2": [88, 88, 100, 100, 105, 105, 107, 107, 157, 157, 174, 174, 242, 242, 271, 271, 299, 299]}, "(ζ, ζ, 0)": {"ζ = 0": [0, 0, 0, 81, 111, 113, 113, 129, 129, 161, 168, 182, 213, 235, 282, 301, 301, 316], "ζ = 1/8*": [30, 45, 58, 78, 108, 115, 117, 134, 135, 159, 169, 182, 212, 233, 289, 290, 291, 318], "ζ = 1/4": [64, 67, 85, 93, 99, 124, 129, 144, 145, 154, 169, 181, 209, 229, 256, 259, 313, 330], "ζ = 3/8*": [59, 66, 101, 107, 123, 131, 140, 142, 153, 155, 169, 175, 202, 218, 229, 237, 339, 344], "ζ = 1/2": [55, 55, 115, 115, 133, 133, 135, 135, 161, 161, 169, 169, 198, 198, 231, 231, 351, 351]}, "(0, 0, ζ)": {"ζ = 0": [0, 0, 0, 81, 81, 113, 113, 129, 129, 161, 182, 213, 214, 235, 235, 301, 301, 320], "ζ = 1/8*": [14, 14, 28, 80, 80, 113, 113, 129, 129, 159, 179, 213, 215, 235, 235, 301, 301, 321], "ζ = 1/4*": [26, 26, 55, 77, 77, 114, 114, 128, 128, 153, 175, 213, 216, 235, 235, 301, 301, 322], "ζ = 3/8*": [36, 36, 74, 74, 79, 114, 114, 128, 128, 141, 173, 213, 217, 236, 236, 301, 301, 323], "ζ = 1/2": [40, 40, 72, 72, 91, 114, 114, 128, 128, 132, 172, 213, 217, 236, 236, 301, 301, 323]}}, "density_of_states": {"bin_width_cm-1": 20, "percent_of_modes": [0, 1, 2, 9, 11, 13, 9, 10, 6, 6, 5, 7, 5, 4, 4, 3, 4, 1]}, "mean_frequency_cm-1": 169, "mean_frequency_by_element_cm-1": {"Na": 123, "Mg": 248, "As": 137}, "debye_temperature_of_the_mean_frequency_K": 325, "widest_gap_cm-1": 7, "branch_groups": [{"branches": 10, "range_cm-1": [0, 161], "kinetic_energy_percent": {"As": 48, "Na": 46}}, {"branches": 8, "range_cm-1": [168, 351], "kinetic_energy_percent": {"Mg": 67, "Na": 18, "As": 15}}], "zero_point_energy_meV_per_atom": 31.5, "vibrational_free_energy_meV_per_atom": {"50 K": 31, "100 K": 27, "200 K": 8, "298 K": -22, "600 K": -157, "1000 K": -395}, "vibrational_entropy_J_per_K_mol_atoms": {"50 K": 3.5, "100 K": 11.5, "200 K": 24.7, "298 K": 33.8, "600 K": 50.6, "1000 K": 63.2}, "isochoric_heat_capacity_J_per_K_mol_atoms": {"50 K": 7.5, "100 K": 15.7, "200 K": 21.7, "298 K": 23.4, "600 K": 24.5, "1000 K": 24.8}, "isochoric_specific_heat_at_298_K_J_per_g_K": 0.573, "mean_on_site_force_constant_N_per_m": {"Na": 23, "Mg": 95, "As": 96}, "rms_displacement_along_one_axis_at_298_K_Å": {"Na": 0.177, "Mg": 0.104, "As": 0.099}, "rms_displacement_along_one_axis_at_0_K_Å": {"Na": 0.082, "Mg": 0.058, "As": 0.044}, "rms_displacement_by_axis_at_298_K_Å": {"Na": {"c": 0.131, "perpendicular to c": 0.196}, "Mg": {"c": 0.119, "perpendicular to c": 0.096}, "As": {"c": 0.1, "perpendicular to c": 0.098}}}, "structure": {"origin_choice": 2, "cell": {"a": 4.393, "c": 7.111}, "sites": [["Na", "2c", 0.25, 0.25, 0.3674], ["Mg", "2a", 0.75, 0.25, 0], ["As", "2c", 0.25, 0.25, 0.7843]], "relaxed_in": "r²SCAN", "starting_structure": "a measured one from the Crystallography Open Database"}, "ground_state": {"method": "r²SCAN", "program": "dft", "energy_above_hull_meV_per_atom": 0, "magnetic_order": "none"}, "notes_on_the_results": {"notes": ["The zone's boundary is listed only where a wave doubles the cell. The softest mode there has 74% of its kinetic energy on As and 24% on Mg, and moves the atoms mostly perpendicular to c."]}, "run_times": {"this_property": ["r²SCAN single point, 7 runs (6 atoms, 256 k-points): 9 to 26 s each on 4 vCPUs (AMD EPYC), summing to 2.5 min.", "r²SCAN single point, 19 runs: from 12 s (12 atoms, 128 k-points) to 40 s (24 atoms, 64 k-points) on 16 vCPUs (AMD EPYC), summing to 6.5 min.", "r²SCAN DFPT permittivity and Born charges with their ground state (6 atoms, 100 k-points, 600-point k-mesh for the density and further k-points of its own for the field's response): 76 s on 4 vCPUs (AMD EPYC).", "phonopy, phonon spectrum and thermal properties from given force constants (6 atoms): 2 s on 4 vCPUs (AMD EPYC).", "phonopy, phonon density of states from given force constants (6 atoms): 2 s on 4 vCPUs (AMD EPYC).", "phonopy, phonon dispersion from given force constants (6 atoms): 1 s on 4 vCPUs (AMD EPYC).", "Together these used 2.0 vCPU-hours."]}}